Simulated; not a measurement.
{"material": "rutile TiO₂ with 2 Ge for Ti in 8 formula units, with its cations in a quasi-random order, stress-free", "wanted": "its energy against competing phases", "series": ["rutile TiO₂ with 2 M for Ti in 8 formula units, with its cations in a quasi-random order, stress-free: M changes", "rutile TiO₂ with n times 1 Ge for Ti, with its cations in a quasi-random order, stress-free: the share changes"], "method": "Plane-wave PAW DFT in VASP 6.6.1 (a patched build, r10), at 0 K and without spin, in a neutral periodic cell, Ti₆Ge₂O₁₆. It has a cutoff of 600 eV, mostly the GW potentials, a correction for Pulay stress, and 16 k-points, moved a quarter of a step off Γ. Its cations' order is the one in that cell whose pair correlations are nearest to a random alloy's. The learned potential PET-MAD searched for distortions from 34 shaken starts, and PBEsol relaxed its lowest minimum. As the cell repeats, its added Ge atoms form endless rows of sites under 4.7 Å apart. Each functional relaxed the atoms and the lattice itself, and went on downhill wherever a vibration at Γ was unstable, alone or with a strain, whose stiffness was taken from the learned potential. So only distortions with this cell's period were tried. Each other phase has its own search and relaxations, in a cell and on a k-mesh of its own. The α-PbO₂-type and brookite cells had no test of their vibrations in DFT. HSE06's energies are for the r²SCAN+rVV10 structures, as PBEsol's on a fine k-mesh plus the hybrid's change from it on a coarse one.", "definitions": "A formula unit is that of the undoped host, TiO₂, with its share of any added or missing atoms. Energies have no zero-point or thermal part, and no surfaces. A cell's framework is the bonds of the cations on Ti's sites, up to 1.3 times each one's mean length. The cell counts as its phase while it keeps most of the ideal framework's bonds, gains few others, and keeps roughly its shape, so it may be tilted, distorted, or rebuilt around a dopant. Coordinations are Hoppe's effective ones. Other compounds of these elements, which weren't tried, may lie lower.", "known_errors": ["Against measurements, where the first method is judged by marks that were set beforehand.", "The enthalpy from undoped rutile to anatase, brookite and α-PbO₂-type TiO₂, in r²SCAN+rVV10, PBEsol, the LDA and HSE06: 3 changes are off by 169%, 287%, 240% and 305% of their mean size (mark 50%); the sign is right in 0, 0, 0 and 0 of 3 (mark 100%). That misses.", "No energy of splitting has a check against measurements.", "Every method here puts undoped anatase, brookite and α-PbO₂-type TiO₂ below rutile, though all three are measured to lie above it.", "In four cases, finer k-meshes moved these energies by up to 1.5 meV per formula unit (6% of that difference), and HSE06's by up to 4 meV (1% of that one).", "A doped cell is one arrangement, and not an average over them. So the arrangement, and the cell's shape, can decide the sign of a change, and of a trend with the share.", "The learned potential slightly favours polar forms. Of the first 135 cells that were searched again from another seed, two ended lower, by 1 and 4 meV per formula unit. "], "a_formula_unit_could_split_into": {"rutile TiO₂": 0.75, "rutile GeO₂": 0.25}, "the anatase phase's energy over the rutile one's, in meV per formula unit": {"r²SCAN+rVV10": 36.9, "PBEsol": -27.5, "LDA": 3.8, "HSE06": -49.5, "methods_agree_on_the_sign": "no"}, "the α-PbO₂-type phase's energy over the rutile one's, in meV per formula unit": {"r²SCAN+rVV10": -32.1, "PBEsol": -31.9, "LDA": -41.0, "HSE06": -10.5, "methods_agree_on_the_sign": "yes"}, "the brookite phase's energy over the rutile one's, in meV per formula unit": {"r²SCAN+rVV10": 7.6, "PBEsol": -20.6, "LDA": -9.7, "HSE06": -15.0, "methods_agree_on_the_sign": "no"}, "its energy over the compounds into which it could split, in meV per formula unit": {"r²SCAN+rVV10": 62.3, "PBEsol": 57.9, "LDA": 62.9, "HSE06": 63.3, "methods_agree_on_the_sign": "yes"}, "changes": {"from": "rutile TiO₂, stress-free", "the anatase phase's energy over the rutile one's, in meV per formula unit": {"r²SCAN+rVV10": 41.2, "PBEsol": 35.3, "LDA": 38.4, "HSE06": 41.8, "methods_agree_on_the_sign": "yes"}, "the α-PbO₂-type phase's energy over the rutile one's, in meV per formula unit": {"r²SCAN+rVV10": -5.5, "PBEsol": -9.5, "LDA": -12.5, "HSE06": -4.3, "methods_agree_on_the_sign": "yes"}, "the brookite phase's energy over the rutile one's, in meV per formula unit": {"r²SCAN+rVV10": 23.3, "PBEsol": 20.7, "LDA": 21.7, "HSE06": 25.8, "methods_agree_on_the_sign": "yes"}}, "each_phase_in_r²SCAN+rVV10": {"rutile": {"space_group": "Cm", "a_b_c_A": [4.538, 4.538, 2.94], "volume_per_formula_unit_A3": 30.27, "mean_bond_A_and_coordination": {"Ti": [1.95, 6.0], "Ge": [1.903, 6.0]}, "framework's_bonds": {"ideal": 48, "lost": 0, "new": 0}, "largest_shift_from_an_ideal_site_A": 0.07, "HSE06_gap_eV": 3.32}, "anatase": {"space_group": "C2/m", "a_b_c_A": [3.741, 3.754, 9.49], "volume_per_formula_unit_A3": 33.31, "mean_bond_A_and_coordination": {"Ti": [1.943, 6.0], "Ge": [1.894, 6.0]}, "framework's_bonds": {"ideal": 48, "lost": 0, "new": 0}, "largest_shift_from_an_ideal_site_A": 0.1, "HSE06_gap_eV": 3.74}, "α-PbO₂-type": {"space_group": "Pc", "a_b_c_A": [4.496, 5.435, 4.858], "volume_per_formula_unit_A3": 29.68, "mean_bond_A_and_coordination": {"Ti": [1.94, 5.6], "Ge": [1.899, 5.9]}, "framework's_bonds": {"ideal": 48, "lost": 0, "new": 0}, "largest_shift_from_an_ideal_site_A": 0.1, "HSE06_gap_eV": 3.98}, "brookite": {"space_group": "Pc", "a_b_c_A": [9.087, 5.386, 5.109], "volume_per_formula_unit_A3": 31.26, "mean_bond_A_and_coordination": {"Ge": [1.893, 6.0], "Ti": [1.942, 5.8]}, "framework's_bonds": {"ideal": 48, "lost": 0, "new": 0}, "largest_shift_from_an_ideal_site_A": 0.09, "HSE06_gap_eV": 4.02}, "rutile TiO₂": {"space_group": "P4_2/mnm", "a_b_c_A": [4.584, 4.584, 2.951], "volume_per_formula_unit_A3": 31.0, "mean_bond_A_and_coordination": {"Ti": [1.954, 6.0]}, "framework's_bonds": {"ideal": 48, "lost": 0, "new": 0}, "largest_shift_from_an_ideal_site_A": 0.0, "HSE06_gap_eV": 3.4}, "rutile GeO₂": {"space_group": "P4_2/mnm", "a_b_c_A": [4.404, 4.404, 2.875], "volume_per_formula_unit_A3": 27.87, "mean_bond_A_and_coordination": {"Ge": [1.887, 6.0]}, "framework's_bonds": {"ideal": 48, "lost": 0, "new": 0}, "largest_shift_from_an_ideal_site_A": 0.0, "HSE06_gap_eV": 3.77}}, "run_times": ["a search with the learned potential PET-MAD, 6 runs (24 atoms): 45 to 77 s each on 16 vCPUs (AMD EPYC).", "PBEsol relaxation in VASP, 14 runs (24 atoms): 62 to 646 s each on 16 vCPUs (AMD EPYC, Intel Xeon).", "PBEsol forces on displaced atoms in VASP, 23 runs (24 atoms): 512 to 1,605 s each on 16 vCPUs (AMD EPYC, Intel Xeon).", "r²SCAN+rVV10 relaxation in VASP, 8 runs (24 atoms): 373 to 1,878 s each on 16 vCPUs (AMD EPYC, Intel Xeon).", "PBEsol permittivity and Born charges by perturbation theory in VASP, 5 runs (24 atoms): 612 to 1,296 s each on 16 vCPUs (AMD EPYC).", "r²SCAN+rVV10 forces on displaced atoms in VASP, 12 runs (24 atoms): 548 to 1,099 s each on 16 vCPUs (AMD EPYC, Intel Xeon).", "r²SCAN+rVV10 forces on a crystal that slides across the grid in VASP, 4 runs (24 atoms): 154 to 964 s each on 16 vCPUs (Intel Xeon).", "r²SCAN+rVV10 relaxation under constant forces in VASP, 6 runs (24 atoms): 684 to 1,686 s each on 16 vCPUs (AMD EPYC, Intel Xeon).", "r²SCAN+rVV10 levels on a fine mesh in VASP (24 atoms): 378 s on 16 vCPUs (Intel Xeon).", "PBEsol relaxation under constant forces in VASP, 3 runs (24 atoms): 228 to 1,264 s each on 16 vCPUs (AMD EPYC).", "PBEsol levels on a fine mesh in VASP, 7 runs (24 atoms): 126 to 416 s each on 16 vCPUs (AMD EPYC, Intel Xeon).", "LDA relaxation in VASP, 6 runs (24 atoms): 74 to 989 s each on 16 vCPUs (AMD EPYC).", "LDA forces on displaced atoms in VASP, 5 runs (24 atoms): 205 to 753 s each on 16 vCPUs (AMD EPYC, Intel Xeon).", "LDA permittivity and Born charges by perturbation theory in VASP (24 atoms): 1,245 s on 16 vCPUs (AMD EPYC).", "LDA relaxation under constant forces in VASP (24 atoms): 687 s on 16 vCPUs (AMD EPYC).", "LDA levels on a fine mesh in VASP (24 atoms): 188 s on 16 vCPUs (Intel Xeon).", "HSE06 single point in VASP, 6 runs (24 atoms): 472 to 796 s each on 32 vCPUs (AMD EPYC, Intel Xeon).", "dielectric-dependent hybrid single point in VASP (24 atoms): 579 s on 32 vCPUs (AMD EPYC).", "r²SCAN+rVV10 permittivity and Born charges in finite fields in VASP (24 atoms): 921 s on 32 vCPUs (Intel Xeon)."]}